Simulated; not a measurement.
{"material": "amorphous Ta₇₀Si₂₁La₉ oxide", "family": "optical oxide films and glasses", "design": {"base": "Ta", "second": "Si", "second_percent": 21, "third": "La", "third_percent": 9, "fourth": null, "fourth_percent": 0}, "nominal_atomic_percent": {"La": 2.72, "O": 69.74, "Si": 6.35, "Ta": 21.18}, "method": "The learned potential PET-MAD-S 1.6 cooled 6 melts of about 100 atoms (starting temperature 4000 to 4500 K) at 88 to 99 K/ps, with its pressure corrected to DFT's, to 45% of their starting temperature, and then to 300 K in a few ps. r²SCAN+rVV10 then relaxed each glass's atoms and volume at 0 K. Springs kept the hot anions from pairing. So fast a quench leaves more disorder than a real glass has, and the composition may really crystallise or unmix. VASP then calculated the cells in r²SCAN+rVV10 at one k-point, without spin. A cell counts as relaxed if no force is over 0.15 eV/Å. A learned potential proposes how the ions follow a strain or a field, and directions in which it slides are pinned. That can leave one cell's modulus a fifth too high. The moduli are Voigt's averages, an upper bound. Neighbours are counted within 1.32 times the cation's usual distance to its three nearest anions, and their means are over the cations. The mean bond length averages each kind of bond's median. The formation energy is from the elements' crystals and molecules, whose runs had their own cutoff and k-meshes, with no correction. The electrons' responses are plain r²SCAN's. The spectrum is of independent electrons on a finer mesh, with the empty bands raised by HSE06's shift. Tauc's line is fitted where α is 30,000 to 200,000 per cm, and no gap is given where it ends well below the cells' lowest transitions. The index is at 633 nm, from ε∞ in a finite field, with that spectrum's dispersion.", "check_against_measurements": {"summary": "Against measurements on dense films and bulk glasses of oxides and oxynitrides, this method's mean error, and its root-mean-square error in a change, were: density 1% low and 5% (45 cases); Young's modulus 18% low and 21% (29 cases); index 1% high and 3% (34 cases); dielectric constant κ 3% low and 37% (76 cases); Tauc gap 13% low and 23% (31 cases, and 1 with no value). Over amorphous materials of all sorts, they were 1% high and 2% for 50 bond lengths, and 1% high and 13% for 53 coordination numbers. No formation energy or thermal conductivity was compared.", "properties": {"density": {"bar": "met", "least_change_taken_as_resolved": "12%"}, "Young's modulus": {"bar": "missed, with an error in a change of 21% (23% among films), against a bar of 11% and 64% for predicting no change", "least_change_taken_as_resolved": "26%"}, "refractive index": {"bar": "missed, with an error in a change of 4.1% among films, against a bar of 3.5% and 19% for predicting no change", "least_change_taken_as_resolved": "7%"}, "dielectric constant κ": {"bar": "missed, with an error in a change of 37% (45% among films), against a bar of 15% and 90% for predicting no change", "least_change_taken_as_resolved": "57%"}, "Tauc gap": {"bar": "missed, with an error in a change of 23%, against a bar of 9% and 39% for predicting no change", "least_change_taken_as_resolved": "26%"}, "mean bond length": {"bar": "missed, with an error in a change of 2.7% among films, against a bar of 2% and 22% for predicting no change", "least_change_taken_as_resolved": "4%"}, "mean coordination number": {"bar": "missed, with an error in a change of 13% (15% among films), against a bar of 10% and 69% for predicting no change", "least_change_taken_as_resolved": "17%"}}}, "density_g_per_cm3": {"mean": 6.421, "standard_error": 0.13, "cells": 6}, "youngs_modulus_gpa": {"mean": 82.298, "standard_error": 2.113, "cells": 6}, "refractive_index": {"mean": 1.966, "standard_error": 0.015, "cells": 4}, "static_dielectric_constant": {"mean": 15.413, "standard_error": 0.953, "cells": 4}, "tauc_gap_ev": {"mean": 4.901, "standard_error": 0.044, "cells": 4}, "mean_coordination": {"mean": 5.363, "standard_error": 0.047, "cells": 6}, "mean_bond_length_angstrom": {"mean": 1.967, "standard_error": 0.012, "cells": 6}, "formation_energy_ev_per_atom": {"mean": -3.079, "standard_error": 0.007, "cells": 6}, "reuss_lower_bound_on_youngs_modulus_gpa": 69.107, "neighbours": {"La": {"O": {"number": 6.882, "median_distance_angstrom": 2.516}}, "O": {"La": {"number": 0.279, "median_distance_angstrom": 2.516}, "Si": {"number": 0.363, "median_distance_angstrom": 1.624}, "Ta": {"number": 1.687, "median_distance_angstrom": 1.95}}, "Si": {"O": {"number": 4.0, "median_distance_angstrom": 1.624}}, "Ta": {"O": {"number": 5.567, "median_distance_angstrom": 1.95}}}, "spectrum": {"note": "Near and below the gap it includes the defect states that so fast a quench leaves.", "photon_energy_ev": [3.9, 4.4, 4.9, 5.4, 5.9, 6.4, 6.9, 7.4, 7.9], "epsilon_2": [0.0, 0.0, 0.039, 0.71, 2.384, 4.043, 4.633, 4.357, 3.981]}, "notes_on_the_results": {"remarks": ["HSE06's highest filled and lowest empty levels at Γ, which may be a defect's, lie 5.01, 5.19, 4.53, 4.54 eV apart in the cells. It puts the six levels on each side of the gap 1.07 eV further apart, on average, than r²SCAN does.", "Tauc's line is fitted to the cells' mean r²SCAN spectrum of independent electrons, raised by that much, where α is 30,000 to 200,000 cm⁻¹. α first reaches 10,000 cm⁻¹ at 5.05 eV and 100,000 cm⁻¹ at 5.50 eV.", "The cells' own indices are 1.995, 1.956, 1.985, 1.926, and those cells' mean density is 6.366 g/cm³."]}, "run_times": ["melt and quench on the learned potential PET-MAD-S 1.6 (with VASP's single points, to correct its pressure), 6 runs (99 to 103 atoms): 4,128 to 11,709 s each on 4 vCPUs (AMD EPYC, Intel Xeon).", "r²SCAN+rVV10 relaxation in VASP, 6 runs (99 to 103 atoms): 502 to 5,236 s each on 16 vCPUs (AMD EPYC, Intel Xeon).", "r²SCAN response to a field in VASP, 4 runs (99 to 103 atoms): 1,619 to 3,616 s each on 16 vCPUs (AMD EPYC, Intel Xeon).", "r²SCAN+rVV10 force constants in VASP, 4 runs (99 to 103 atoms): 609 to 1,297 s each on 16 vCPUs (AMD EPYC, Intel Xeon).", "r²SCAN+rVV10 elastic constants in VASP, 6 runs (99 to 103 atoms): 910 to 2,158 s each on 16 vCPUs (AMD EPYC, Intel Xeon).", "HSE06 levels in VASP, 4 runs (99 to 103 atoms): 276 to 461 s each on 16 vCPUs (AMD EPYC, Intel Xeon).", "r²SCAN optical spectrum in VASP, 4 runs (99 to 103 atoms): 559 to 993 s each on 16 vCPUs (AMD EPYC, Intel Xeon)."]}